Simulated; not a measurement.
{"material": "amorphous Si₃₆Ge₈Se₅₆", "nominal_atomic_percent": {"Ge": 8.0, "Se": 56.0, "Si": 36.0}, "how_its_cells_were_made": "A learned potential (a NEP) cooled 6 melts of about 100 atoms (starting temperature 1200 K) at 0.7 K/ps, under 0.3 GPa, and another, PET-MAD, annealed them. VASP, in r²SCAN+rVV10 without spin, then relaxed each glass's atoms and volume at 0 K. The melts were cooled under a load, which was chosen to bring six trial glasses near their measured densities. So fast a quench leaves more disorder than a real glass has, and the composition may really crystallise or unmix.", "cell": "Number 2 of 6. One cell's values scatter about the glass's.", "atoms_in_the_cell": {"Ge": 8, "Se": 56, "Si": 36}, "structure": {"method": "A learned potential's quench, last relaxed in r²SCAN+rVV10 by our DFT code.", "cubic_cell_side_angstrom": 14.194, "positions_angstrom": {"Ge": [[5.32, 4.46, 6.14], [4.02, 8.4, 8.11], [5.93, 9.47, 2.71], [2.44, 10.22, 11.2], [2.81, 6.43, 7.16], [13.8, 0.85, 9.09], [4.71, 2.08, 5.83], [2.03, 4.23, 7.89]], "Se": [[11.77, 4.12, 8.32], [4.94, 0.56, 12.35], [2.54, 3.94, 11.39], [1.89, 11.66, 5.65], [13.77, 6.31, 10.42], [0.9, 9.45, 13.97], [6.27, 0.19, 9.15], [11.59, 2.81, 0.87], [13.99, 9.84, 10.18], [0.46, 14.01, 3.27], [1.12, 1.85, 0.03], [12.58, 10.51, 6.86], [3.05, 8.66, 2.44], [6.81, 11.47, 11.32], [6.72, 7.19, 11.02], [1.01, 0.34, 10.96], [9.97, 5.28, 11.7], [13.55, 8.74, 3.27], [8.97, 12.26, 7.51], [4.56, 9.12, 13.13], [10.13, 1.24, 8.25], [2.83, 0.09, 8.01], [8.51, 3.31, 5.55], [0.83, 2.96, 6.23], [3.27, 12.14, 0.7], [0.68, 7.73, 7.02], [9.98, 7.32, 8.89], [6.42, 11.87, 2.86], [11.29, 12.44, 3.88], [12.18, 2.56, 11.89], [11.93, 2.0, 4.49], [7.4, 9.47, 8.21], [9.22, 9.73, 4.85], [4.22, 3.2, 8.16], [12.71, 13.58, 13.61], [2.97, 4.96, 0.79], [12.35, 13.01, 9.47], [9.59, 9.85, 1.37], [11.23, 6.2, 4.83], [6.2, 5.23, 2.72], [7.83, 0.21, 4.26], [9.76, 9.13, 12.09], [3.63, 5.79, 5.05], [3.58, 11.24, 9.21], [0.18, 5.03, 3.29], [11.43, 6.4, 1.31], [7.99, 4.11, 8.8], [13.92, 5.26, 13.67], [2.81, 7.81, 10.27], [5.45, 9.31, 5.15], [7.7, 6.9, 0.09], [5.02, 1.76, 1.73], [7.99, 3.27, 14.15], [9.41, 13.91, 1.21], [8.73, 0.54, 11.82], [8.12, 6.65, 5.82]], "Si": [[8.28, 9.1, 13.88], [0.8, 4.37, 9.98], [13.07, 3.0, 9.84], [7.47, 8.85, 6.02], [6.91, 5.72, 7.5], [5.59, 12.22, 0.83], [12.34, 12.59, 5.88], [10.0, 5.11, 9.43], [1.98, 12.13, 7.9], [6.88, 3.15, 1.96], [3.05, 9.89, 0.51], [10.54, 2.97, 2.91], [0.92, 0.84, 7.06], [8.25, 8.85, 2.96], [13.9, 11.42, 8.51], [8.14, 0.99, 13.97], [1.57, 3.98, 13.46], [8.15, 6.5, 2.36], [13.85, 1.12, 12.63], [10.18, 5.36, 2.93], [6.37, 10.58, 13.43], [5.94, 0.29, 0.22], [6.21, 7.57, 8.81], [9.04, 7.29, 10.98], [8.42, 2.26, 3.5], [0.74, 7.86, 9.25], [0.35, 13.37, 5.45], [0.93, 5.87, 1.31], [12.73, 6.62, 3.19], [0.93, 8.19, 1.7], [6.71, 13.76, 11.3], [10.92, 13.41, 7.59], [8.11, 0.19, 7.83], [11.55, 0.55, 1.03], [7.16, 1.48, 6.08], [12.39, 0.16, 3.2]]}}, "density": {"method": "The volume that VASP's r²SCAN+rVV10 gave after the learned potential's quench.", "known_error": "It was about 4% under the measured density in 32 chalcogenide glasses and films.", "g_per_cm3": 3.49}, "thermal_conductivity": {"method": "Calculated by the harmonic theory of Allen and Feldman, in r²SCAN+rVV10 without spin, by our plane-wave PAW DFT code. That relaxed the cell's atoms again at its volume, to 0.003 eV/Å, and found its force constants by perturbation theory, at 300 eV and Γ. They were interpolated to 4×4×4 wavevectors, with the long-ranged forces of the Born charges. A mode's diffusivity sums its couplings to the others by the heat flux, and we gave that sum's delta function a Gaussian's standard deviation of 0.53 meV, which is four spacings of the lower half of the modes. The modes have Bose–Einstein statistics, and the structure is frozen at every temperature. Anharmonicity, the long free paths of sound waves, any electrons' heat and a film's interfaces are left out.", "known_error": "It usually reads low, and it failed its check on changes. For about 35 chalcogenide glasses and films at room temperature, it gave a median of about 0.75 of the measured value, and 0.6 to 1.15 for eight in ten. Most bulk selenides read about 0.7, as did Ge₂Sb₂Te₅, the best-measured film, while one laboratory's films and two Te-rich glasses mostly read high. It followed the changes among bulk Ge–Ga–Se glasses, but among like tellurides it did worse than assuming none. Other temperatures are unchecked, and many such glasses soften or crystallise below 600 K.", "at_300_k_w_per_m_k": 0.17, "along_x_y_and_z_at_300_k_w_per_m_k": [0.156, 0.175, 0.177], "by_temperature_w_per_m_k": {"100 K": 0.137, "150 K": 0.152, "200 K": 0.161, "250 K": 0.166, "300 K": 0.17, "400 K": 0.173, "500 K": 0.175, "600 K": 0.176}}, "dielectric_response": {"method": "Perturbation theory in r²SCAN+rVV10 by our DFT code, on one shifted k-point, with the ions' part from the harmonic modes at Γ. One soft mode can dominate that part in a cell.", "known_error": "These weren't checked against measurements, and defect levels in a quenched cell's gap can inflate them. In 99 chalcogenide cells the electronic constant was a median 6% above that of a method in VASP, and the static one 9%.", "electronic_dielectric_constant": 6.15, "static_dielectric_constant": 8.17, "mean_born_charges_e": {"Ge": 1.19, "Se": -1.28, "Si": 1.73}}, "run_times": ["r²SCAN+rVV10 relaxation, perturbation theory with a field and Allen–Feldman sums in our DFT code (100 atoms): 671 s on 16 vCPUs (AMD EPYC)."]}